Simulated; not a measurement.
{"series": "GaN with 4 Ca on cation sites and 4 X on cation sites, in a cell of 48 formula units, as a film at +2% strain", "what_changes": "the element X", "about": "These values are gathered from the members' own records, and the series may have further members that aren't given here. A pair of members is compared in the methods that have both. The methods disagree on it if two put it in opposite orders, each by more than any stated margin, and it's otherwise too close to tell if one is within that margin. Signs are counted likewise. A percentage is null where the mean size is within the margin. Agreement between methods doesn't show that they're right.", "quantities": [{"quantity": "the wurtzite phase's gap, in eV", "methods_and_checks": ["DFT, from structures that the learned potential PET-MAD proposed. Each semilocal functional has its own relaxations, and any other method is a single point on those of r²SCAN+rVV10. A film is a bulk cell, strained from its own composition's stress-free wurtzite phase. The gap counts a defect's level. The nearest checks against measurements follow. The HSE06 gap, against AlScN, AlBN, AlYN and ZnMgO films: 12% off on 13 values (mark 10%); the changes are 39% off; 7 of 8 go the right way. This missed our marks."], "members": [{"member": "Ti", "r²SCAN+rVV10": 2.02, "r²SCAN": 2.02, "PBEsol": 1.62, "LDA": 1.72, "HSE06": 2.92}, {"member": "Zr", "r²SCAN+rVV10": 1.89, "r²SCAN": 1.89, "PBEsol": 1.47, "LDA": 1.65, "HSE06": 2.75}, {"member": "Hf", "r²SCAN+rVV10": 1.88, "r²SCAN": 1.88, "PBEsol": 1.45, "LDA": 1.65, "HSE06": 2.75}, {"member": "Si", "r²SCAN+rVV10": 1.88, "r²SCAN": 1.87, "PBEsol": 1.43, "LDA": 1.65, "HSE06": 2.79}], "agreement": {"margin": 0.03, "all methods": {"on_each_member's_sign": {"agree": 4, "disagree": 0}, "on_each_pair's_order": {"agree": 3, "disagree": 1, "too_close_to_tell": 2}}, "r²SCAN against r²SCAN+rVV10": {"on_each_member's_sign": {"agree": 4, "disagree": 0}, "on_each_pair's_order": {"agree": 3, "disagree": 0, "too_close_to_tell": 3}, "mean_difference": -0.0025, "mean_absolute_difference_as_percent_of_the_mean_size": 0.1, "mean_absolute_difference_in_changes_between_members_as_percent_of_their_mean_size": 7.0}, "PBEsol against r²SCAN+rVV10": {"on_each_member's_sign": {"agree": 4, "disagree": 0}, "on_each_pair's_order": {"agree": 3, "disagree": 0, "too_close_to_tell": 3}, "mean_difference": -0.425, "mean_absolute_difference_as_percent_of_the_mean_size": 22.2, "mean_absolute_difference_in_changes_between_members_as_percent_of_their_mean_size": 37.2}, "LDA against r²SCAN+rVV10": {"on_each_member's_sign": {"agree": 4, "disagree": 0}, "on_each_pair's_order": {"agree": 3, "disagree": 0, "too_close_to_tell": 3}, "mean_difference": -0.25, "mean_absolute_difference_as_percent_of_the_mean_size": 13.0, "mean_absolute_difference_in_changes_between_members_as_percent_of_their_mean_size": 51.2}, "HSE06 against r²SCAN+rVV10": {"on_each_member's_sign": {"agree": 4, "disagree": 0}, "on_each_pair's_order": {"agree": 3, "disagree": 0, "too_close_to_tell": 3}, "mean_difference": 0.885, "mean_absolute_difference_as_percent_of_the_mean_size": 46.2, "mean_absolute_difference_in_changes_between_members_as_percent_of_their_mean_size": 41.9}}}, {"quantity": "the barrier to uniform reversal by the layered hexagonal structure, in meV per formula unit", "methods_and_checks": ["DFT, from structures that the learned potential PET-MAD proposed. Each semilocal functional has its own relaxations, and any other method is a single point on those of r²SCAN+rVV10. A film is a bulk cell, strained from its own composition's stress-free wurtzite phase. A barrier is its top over the starting state, so it leaves out the larger climb from any lower structure on the way. Barriers have no measured values. The nearest checks against measurements follow, for r²SCAN+rVV10. The steepest slope of a uniform reversal's energy against its polarisation, in stress-free cells, against alloy films' coercive fields: 4.0 times as large on 9 values (mark 50%). This missed our marks. In clamped AlScN it's 6 times. Films switch by nuclei and moving walls. That slope's relative changes, against those of coercive fields: the changes are 39% off; 12 of 14 go the right way. This met our marks."], "members": [{"member": "Ti", "r²SCAN+rVV10": 358.7, "r²SCAN": 363.5, "PBEsol": 334.8, "LDA": 345.5, "HSE06": 371.5}, {"member": "Zr", "r²SCAN+rVV10": 343.4, "r²SCAN": 346.7, "PBEsol": 320.8, "LDA": 332.0, "HSE06": 352.7}, {"member": "Hf", "r²SCAN+rVV10": 345.9, "r²SCAN": 350.0, "PBEsol": 324.2, "LDA": 335.6, "HSE06": 357.8}, {"member": "Si", "r²SCAN+rVV10": 447.2, "r²SCAN": 449.2, "PBEsol": 417.8, "LDA": 432.1, "HSE06": 458.6}], "agreement": {"margin": 2.0, "all methods": {"on_each_member's_sign": {"agree": 4, "disagree": 0}, "on_each_pair's_order": {"agree": 6, "disagree": 0}}, "r²SCAN against r²SCAN+rVV10": {"on_each_member's_sign": {"agree": 4, "disagree": 0}, "on_each_pair's_order": {"agree": 6, "disagree": 0}, "mean_difference": 3.55, "mean_absolute_difference_as_percent_of_the_mean_size": 0.9, "mean_absolute_difference_in_changes_between_members_as_percent_of_their_mean_size": 2.8}, "PBEsol against r²SCAN+rVV10": {"on_each_member's_sign": {"agree": 4, "disagree": 0}, "on_each_pair's_order": {"agree": 6, "disagree": 0}, "mean_difference": -24.4, "mean_absolute_difference_as_percent_of_the_mean_size": 6.5, "mean_absolute_difference_in_changes_between_members_as_percent_of_their_mean_size": 7.5}, "LDA against r²SCAN+rVV10": {"on_each_member's_sign": {"agree": 4, "disagree": 0}, "on_each_pair's_order": {"agree": 6, "disagree": 0}, "mean_difference": -12.5, "mean_absolute_difference_as_percent_of_the_mean_size": 3.3, "mean_absolute_difference_in_changes_between_members_as_percent_of_their_mean_size": 5.0}, "HSE06 against r²SCAN+rVV10": {"on_each_member's_sign": {"agree": 4, "disagree": 0}, "on_each_pair's_order": {"agree": 6, "disagree": 0}, "mean_difference": 11.4, "mean_absolute_difference_as_percent_of_the_mean_size": 3.0, "mean_absolute_difference_in_changes_between_members_as_percent_of_their_mean_size": 3.4}}}, {"quantity": "the barrier on the lowest free path found, in meV per formula unit", "methods_and_checks": ["DFT, from structures that the learned potential PET-MAD proposed. Each semilocal functional has its own relaxations, and any other method is a single point on those of r²SCAN+rVV10. A film is a bulk cell, strained from its own composition's stress-free wurtzite phase. A barrier is its top over the starting state, so it leaves out the larger climb from any lower structure on the way. On a free path the rows of atoms needn't reverse in step, so its barrier depends on the cell's size. The main method is r²SCAN+rVV10. The other methods have only the saddle that is highest in the main one. Barriers have no measured values. The nearest checks against measurements follow, for r²SCAN+rVV10. The steepest slope of a uniform reversal's energy against its polarisation, in stress-free cells, against alloy films' coercive fields: 4.0 times as large on 9 values (mark 50%). This missed our marks. In clamped AlScN it's 6 times. Films switch by nuclei and moving walls. That slope's relative changes, against those of coercive fields: the changes are 39% off; 12 of 14 go the right way. This met our marks."], "members": [{"member": "Ti", "r²SCAN+rVV10": 84.0, "r²SCAN": 79.0, "PBEsol": 77.4, "LDA": 83.2, "HSE06": 76.3}, {"member": "Zr", "r²SCAN+rVV10": 81.9, "r²SCAN": 77.9, "PBEsol": 76.1, "LDA": 81.0, "HSE06": 76.8}, {"member": "Hf", "r²SCAN+rVV10": 83.2, "r²SCAN": 79.2, "PBEsol": 77.3, "LDA": 82.3, "HSE06": 77.9}, {"member": "Si", "r²SCAN+rVV10": 88.4, "r²SCAN": 84.2, "PBEsol": 81.6, "LDA": 86.6, "HSE06": 82.7}], "agreement": {"margin": 2.0, "all methods": {"on_each_member's_sign": {"agree": 4, "disagree": 0}, "on_each_pair's_order": {"agree": 3, "disagree": 0, "too_close_to_tell": 3}}, "r²SCAN against r²SCAN+rVV10": {"on_each_member's_sign": {"agree": 4, "disagree": 0}, "on_each_pair's_order": {"agree": 3, "disagree": 0, "too_close_to_tell": 3}, "mean_difference": -4.3, "mean_absolute_difference_as_percent_of_the_mean_size": 5.1, "mean_absolute_difference_in_changes_between_members_as_percent_of_their_mean_size": 15.8}, "PBEsol against r²SCAN+rVV10": {"on_each_member's_sign": {"agree": 4, "disagree": 0}, "on_each_pair's_order": {"agree": 3, "disagree": 0, "too_close_to_tell": 3}, "mean_difference": -6.28, "mean_absolute_difference_as_percent_of_the_mean_size": 7.4, "mean_absolute_difference_in_changes_between_members_as_percent_of_their_mean_size": 18.2}, "LDA against r²SCAN+rVV10": {"on_each_member's_sign": {"agree": 4, "disagree": 0}, "on_each_pair's_order": {"agree": 4, "disagree": 0, "too_close_to_tell": 2}, "mean_difference": -1.1, "mean_absolute_difference_as_percent_of_the_mean_size": 1.3, "mean_absolute_difference_in_changes_between_members_as_percent_of_their_mean_size": 14.8}, "HSE06 against r²SCAN+rVV10": {"on_each_member's_sign": {"agree": 4, "disagree": 0}, "on_each_pair's_order": {"agree": 3, "disagree": 0, "too_close_to_tell": 3}, "mean_difference": -5.95, "mean_absolute_difference_as_percent_of_the_mean_size": 7.1, "mean_absolute_difference_in_changes_between_members_as_percent_of_their_mean_size": 40.4}}}, {"quantity": "the polarisation that reverses by the layered hexagonal structure, in μC/cm²", "methods_and_checks": ["DFT, from structures that the learned potential PET-MAD proposed. Each semilocal functional has its own relaxations, and any other method is a single point on those of r²SCAN+rVV10. A film is a bulk cell, strained from its own composition's stress-free wurtzite phase. The nearest checks against measurements follow, for r²SCAN+rVV10. The polarisation, against the remanent one of AlScN, AlBN, AlYN, AlGdN, GaScN and ZnMgO films: 7% off on 15 values (mark 10%); the changes are 37% off; 6 of 6 go the right way. This met our marks."], "members": [{"member": "Ti", "r²SCAN+rVV10": 119.8, "r²SCAN": 119.7, "PBEsol": 119.6, "LDA": 121.7}, {"member": "Zr", "r²SCAN+rVV10": 114.4, "r²SCAN": 114.3, "PBEsol": 114.3, "LDA": 116.0}, {"member": "Hf", "r²SCAN+rVV10": 115.0, "r²SCAN": 114.9, "PBEsol": 114.9, "LDA": 116.9}, {"member": "Si", "r²SCAN+rVV10": 125.0, "r²SCAN": 124.6, "PBEsol": 124.6, "LDA": 126.9}], "agreement": {"margin": 0.3, "all methods": {"on_each_member's_sign": {"agree": 4, "disagree": 0}, "on_each_pair's_order": {"agree": 6, "disagree": 0}}, "r²SCAN against r²SCAN+rVV10": {"on_each_member's_sign": {"agree": 4, "disagree": 0}, "on_each_pair's_order": {"agree": 6, "disagree": 0}, "mean_difference": -0.175, "mean_absolute_difference_as_percent_of_the_mean_size": 0.1, "mean_absolute_difference_in_changes_between_members_as_percent_of_their_mean_size": 2.5}, "PBEsol against r²SCAN+rVV10": {"on_each_member's_sign": {"agree": 4, "disagree": 0}, "on_each_pair's_order": {"agree": 6, "disagree": 0}, "mean_difference": -0.2, "mean_absolute_difference_as_percent_of_the_mean_size": 0.2, "mean_absolute_difference_in_changes_between_members_as_percent_of_their_mean_size": 2.7}, "LDA against r²SCAN+rVV10": {"on_each_member's_sign": {"agree": 4, "disagree": 0}, "on_each_pair's_order": {"agree": 6, "disagree": 0}, "mean_difference": 1.83, "mean_absolute_difference_as_percent_of_the_mean_size": 1.5, "mean_absolute_difference_in_changes_between_members_as_percent_of_their_mean_size": 2.5}}}]}